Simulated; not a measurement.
{"formula": "KVO2(SeO4)·H2O", "space_group": "P2_1/c", "property": "refractive index and optical absorption", "method": {"name": "r²SCAN by independent particles, moved to HSE06's gap, without excitons, local fields, phonons or spin–orbit coupling", "program": "dft", "known_error": "In our tests on 54 crystals with direct gaps over 1.2 eV, it missed the refractive index measured below the gap by 3% on average, while Abbe numbers were about a quarter too high, and absorption near the edge was often only half the measured."}, "notes": ["The onsets share the error of HSE06's gap. In our tests on 35 oxides of early transition metals to which it gave over 4 eV, HSE06's gap was always wider than the measured one, mostly an edge of absorption, by 1.0 eV on average.", "Coordinates of k are in the reciprocal axes of the conventional cell.", "The remaining notes are on the crystal's structure and ground state.", "In a chromate or an alkali metal's vanadate, the gap in r²SCAN can be too wide, as four were by 15 to 23% in our tests."], "values": {"refractive_index_at_long_wavelengths": 1.79, "electronic_permittivity": 3.2, "refractive_index_at_589_nm": 1.82, "refractive_index_at_589_nm_by_polarisation": {"along b": 1.74, "along a": 1.78, "perpendicular to the ab plane": 1.95}, "birefringence_at_long_wavelengths": 0.191, "birefringence_at_589_nm": 0.209, "abbe_number": 32, "onset_of_direct_absorption_at_1_per_μm_eV": 4.68, "onset_above_band_gap_eV": 0.19, "onset_of_direct_absorption_at_10_per_μm_eV": 5.3, "direct_absorption_at_589_nm_per_μm": 0, "efficiency_of_an_ideal_solar_cell_0.5_μm_thick_by_direct_absorption_percent": 0.0}, "structure": {"cell": {"a": 7.375, "b": 10.554, "c": 10.266, "beta": 131.83}, "sites": [["K", "4e", 0.1652, 0.0718, 0.2425], ["V", "4e", 0.4205, 0.0889, 0.7526], ["H", "4e", 0.0582, 0.618, 0.0279], ["H", "4e", 0.0501, 0.6657, 0.8791], ["Se", "4e", 0.3999, 0.6978, 0.3616], ["O", "4e", 0.0462, 0.1571, 0.587], ["O", "4e", 0.1885, 0.7024, 0.8002], ["O", "4e", 0.2587, 0.5588, 0.268], ["O", "4e", 0.3017, 0.5485, 0.582], ["O", "4e", 0.3705, 0.0374, 0.5825], ["O", "4e", 0.3807, 0.1866, 0.9259], ["O", "4e", 0.4816, 0.2319, 0.2273]], "relaxed_in": "r²SCAN", "starting_structure": "a calculated one from the Materials Project"}, "ground_state": {"method": "r²SCAN", "program": "dft", "energy_above_hull_meV_per_atom": 8, "magnetic_order": "none"}, "notes_on_the_results": {"notes": ["Every transition is moved up by 1.34 eV, which makes the least direct gap 4.55 eV, as in HSE06. The band gap in HSE06 is 4.49 eV, and without phonons nothing is absorbed between the two.", "The transition across r²SCAN's least direct gap, at a point near k = (0.16, 0, −0.13), is weak: its Kane energy 2|p|²/m is 0.01 eV, as a mean over polarisations. That is summed over the 2 transitions within about 0.03 eV of the lowest. The first transition at that point whose mean Kane energy is 1 eV or more lies 1.17 eV higher.", "Some polarisation reaches 1 per μm at 4.62 eV, and at 5.25 eV all of them do, a spread of 0.63 eV. The first polarisation lies at 13° from c and the last at 26° from a, 87° apart.", "Up to 12 eV, the mean ε₂, smoothed by 0.1 eV, has peaks of 3.9 at 5.8 eV, 3.1 at 6.3 eV, 3.3 at 8.1 eV and 3.0 at 10.2 eV."]}, "run_times": {"this_property": ["HSE06 single point with band energies (48 atoms, 8 k-points, bands at 5 k-points): 39 s on 16 vCPUs (AMD EPYC).", "r²SCAN single point with independent-particle optics (48 atoms, 36 k-points, 18-point k-mesh for the optics, 317 bands, k·p interpolation between the k-points): 73 s on 16 vCPUs (AMD EPYC).", "r²SCAN single point with independent-particle optics (48 atoms, 36 k-points, 1 k-point for the optics, 92 empty bands): 23 s on 16 vCPUs (AMD EPYC).", "Together these used 36 vCPU-minutes."]}}